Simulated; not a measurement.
{"title": "The resistivity that dilute Mg adds to Al", "method": "Plane-wave PAW DFT in our DFT code, at 570 eV with a Fermi–Dirac smearing of 0.1 eV. In a small cell of 64 sites, r²SCAN relaxed each defect from one or more shaken starts with no symmetry, and the lowest end was searched for lower electronic and magnetic states in each functional but LAK, which is run without spin, and only where r²SCAN finds no moment. A moment that gains under 0.01 eV is dropped. That form, and up to two within 0.2 eV of it, were then relaxed with their symmetry held in a large cell of 216 sites at the crystal's own lattice, which chose between them. The resistivity is that of a lone defect in the infinite metal, to all orders in the large cell's self-consistent potential (on 4×4×4 k-points), and is averaged over its equivalent sites and orientations. One at.% is one defect for each 100 of the crystal's atoms. PBEsol, RPBE and LAK take the same structure, scaled to their own volume of the crystal. It's the cold, dilute limit, with no phonons, clusters or Kondo effect, and with no spin–orbit coupling unless that is named.", "our tests": "In our r²SCAN tests on about ten symmetric defects in six good metals, a denser mesh or a smearing of 0.04 eV changed the resistivity by at most 2%, and a cell of half the size by at most 4% (or 5% for one very weak scatterer). On 28 impurities' places, about twice as many fresh starts of the same kinds found nothing lower by more than about 0.01 eV, but other kinds of start often did. The functionals' spread is no bound on the error. Where H, B, C, N, O, F, P, S, Cl or Ar stands for a host atom, it was also searched from farther off that site. That found a lower form or pair at about one site in five, as their records say. Other guests had that search only in a few roomy hosts. About 600 of the searched sites also had a wider search in VASP, which led to a still lower form or pair at about 4% of them, so some of the rest probably have one too.", "lab check": "This method passed its lab check on elemental metals. The main method differed from the measured residual resistivities of 67 solutes and vacancies, in 12 elemental metals, by 30% on average, where our limit for passing is 35%. The 6 vacancies were off by a factor of 1.6 on average (5 too high), and the 12 solutes in cobalt by a factor of 1.6 on average (11 too low). The worst was a magnetic solute, too low by a factor of 4.9 in r²SCAN, but within a quarter in three other functionals. The main method differed from 6 less certain values, among them Ru's only two, by a factor of 2.3 on average. We found no measurement for Rh, Ir or a compound.", "host": {"formula": "Al", "structure": "fcc", "space group": "Fm-3m (225)", "a, b and c in r²SCAN, Å": [3.995, 3.995, 3.995]}, "defects": [{"defect": "Mg on the Al site", "the added resistivity in the dilute limit, in µΩ·cm per at.%, as a mean over directions": {"r²SCAN": 0.495, "PBEsol": 0.457, "RPBE": 0.462, "LAK": 0.474}, "the methods' range, as % of their mean": 8, "that resistivity from the small cell, in r²SCAN": {"relaxed": 0.479, "with the host's atoms left on their sites": 0.386}, "the relaxed defect, in r²SCAN": {"nearest atoms' distances from it, Å (and those of their sites in the perfect crystal)": ["12 Al at 2.86 (2.83)"], "largest move of a host atom, Å": 0.04, "swelling of the crystal at a fixed number of sites, Å³, from the stress": 5.6}, "search": {"starts": 1}}], "series": ["The resistivity of Mg in place of an atom in conductors for wiring", "The resistivity of foreign atoms on the Al site of Al"], "structures, in r²SCAN": {"crystal": {"primitive vectors, Å": [[0.0, 1.9977, 1.9977], [1.9977, 0.0, 1.9977], [1.9977, 1.9977, 0.0]], "atoms, Å": ["Al 0 0 0"], "supercell, in primitive vectors": [[6, 0, 0], [0, 6, 0], [0, 0, 6]]}, "Mg on the Al site": {"place in the crystal, Å": [0.0, 0.0, 0.0], "nearest atoms, from there": ["Mg 0 0 0", "Al 2.023 2.023 0", "Al -2.023 -2.023 0", "Al 2.023 0 2.023", "Al 0 -2.023 2.023", "Al -2.023 0 -2.023", "Al 0 2.023 -2.023", "Al 0 2.023 2.023", "Al -2.023 0 2.023", "Al -2.023 2.023 0", "Al 0 -2.023 -2.023", "Al 2.023 0 -2.023", "Al 2.023 -2.023 0", "Al 0 0 4", "Al 0 4 0", "Al -4 0 0", "Al 4 0 0", "Al 0 -4 0", "Al 0 0 -4"]}}, "run_times": ["r²SCAN relaxation of the perfect crystal in our DFT code (1 atoms): 3 s on 8 vCPUs (AMD EPYC).", "r²SCAN relaxations from several starts, without symmetry, in our DFT code (64 atoms): 69 s on 16 vCPUs (AMD EPYC).", "r²SCAN search for lower electronic states in our DFT code (64 atoms): 40 s on 16 vCPUs (AMD EPYC).", "PBEsol stresses of the perfect crystal, for its volume, in our DFT code (1 atoms): 5 s on 8 vCPUs (AMD EPYC).", "PBEsol search for lower electronic states in our DFT code (64 atoms): 29 s on 16 vCPUs (AMD EPYC).", "RPBE stresses of the perfect crystal, for its volume, in our DFT code (1 atoms): 6 s on 8 vCPUs (AMD EPYC).", "RPBE search for lower electronic states in our DFT code (64 atoms): 29 s on 16 vCPUs (AMD EPYC).", "r²SCAN relaxation in our DFT code (216 atoms): 30 s on 16 vCPUs (AMD EPYC).", "r²SCAN residual resistivity in our DFT code, 3 runs (64 to 216 atoms): 18 to 151 s each on 16 vCPUs (AMD EPYC).", "PBEsol residual resistivity in our DFT code (216 atoms): 102 s on 16 vCPUs (AMD EPYC).", "RPBE residual resistivity in our DFT code (216 atoms): 112 s on 16 vCPUs (AMD EPYC).", "LAK stresses of the perfect crystal, for its volume, in our DFT code (1 atoms): 6 s on 8 vCPUs (AMD EPYC).", "LAK residual resistivity in our DFT code (216 atoms): 131 s on 16 vCPUs (AMD EPYC).", "r²SCAN single point on the perfect supercell in our DFT code, 2 runs (64 to 216 atoms): 6 to 13 s each on 16 vCPUs (AMD EPYC).", "PBEsol single point on the perfect supercell in our DFT code (216 atoms): 13 s on 16 vCPUs (AMD EPYC).", "RPBE single point on the perfect supercell in our DFT code (216 atoms): 14 s on 16 vCPUs (AMD EPYC).", "r²SCAN stresses of the perfect crystal, for its volume, in our DFT code (1 atoms): 4 s on 8 vCPUs (AMD EPYC)."]}